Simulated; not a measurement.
{"formula": "Ca2CeCl8", "space_group": "C2/m", "property": "Bader charges", "method": {"name": "r²SCAN+rVV10, with Bader's analysis of the density", "program": "our DFT code", "known_error": "In our tests on over 100 crystals, our DFT code's and VASP's mean charges of an element differed by 0.01 e in the median, and by about 0.3 e at most, in perchlorates, where our DFT code's match a calculation with all the electrons."}, "notes": ["Sites are numbered by element in the order of the structure's list, and are given only where an element's atoms differ by 0.05 e or more.", "A Bader charge is not an oxidation state: in a salt it's usually smaller, and in an alloy it also counts how the atoms share the space.", "Our own script averages the atoms' charges, and gives any maximum of the density on a bond between two like atoms of a non-metal or metalloid to those atoms."], "caution": "The crystal's structure or ground state is in some doubt; see the notes after the results.", "values": {"mean_charges_e": {"Ca": 1.62, "Ce": 2.23, "Cl": -0.68}, "charges_of_unlike_sites_e": {"Cl1": -0.61, "Cl2": -0.79, "Cl3": -0.67}, "mean_basin_volumes_Å3": {"Ca": 13.6, "Ce": 17.7, "Cl": 31.6}}, "structure": {"cell": {"a": 11.53, "b": 8.774, "c": 6.189, "beta": 107.27}, "sites": [["Ca", "4i", 0.341, 0, 0.5728], ["Ce", "2a", 0, 0, 0], ["Cl", "4i", 0.1334, 0, 0.7328], ["Cl", "4i", 0.4217, 0, 0.2116], ["Cl", "8j", 0.1537, 0.2, 0.253]], "relaxed_in": "r²SCAN+rVV10", "starting_structure": "a calculated one from the Alexandria database"}, "ground_state": {"method": "r²SCAN+rVV10", "program": "our DFT code", "energy_above_hull_meV_per_atom": 70, "magnetic_order": "none"}, "notes_on_the_results": {"notes": ["The remaining notes are on the crystal's structure and ground state.", "At its size, the gap in r²SCAN+rVV10 is typically 20 to 40% too narrow, by our tests, and can be under half the real one."]}, "run_times": {"this_property": ["Our DFT code, r²SCAN+rVV10 single point with Bader charges (11 atoms, 147 k-points): 25 s on 16 vCPUs (Intel Xeon)."]}}